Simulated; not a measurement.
{"formula": "AgFeSe2", "space_group": "I-42d", "property": "the gap in a hybrid made for molecules, with unscreened exchange at long range", "method": {"name": "a long-range corrected hybrid, starting from the crystal as relaxed in r²SCAN", "program": "dft", "settings": {"hybrid": "CAM-B3LYP"}, "run_in": "CAM-B3LYP", "as_run": ["The DFT code calculated the crystal as relaxed in r²SCAN, with no atom moved and in its magnetic order, in CAM-B3LYP, which has 19% exact exchange at short range and 65% at long range, with parameters fitted to molecules."], "in_general": "CAM-B3LYP (Yanai et al., 2004) and LC-ωPBE (Vydrov and Scuseria, 2006) lack a crystal's screening. Spin–orbit coupling and zero-point motion are left out. Allowing for those, in our tests CAM-B3LYP's gaps were 1 to 3 eV too wide in semiconductors and main-group oxides, and LC-ωPBE's 4 to 5, reaching 5 and 7 with partly filled d shells. CAM-B3LYP was within about 1 eV in alkali halides and alkaline-earth fluorides. The DFT code gives the levels and the moments. Our own scripts find the band edges, taking levels between the k-mesh's points from a like hybrid of shorter range."}, "notes": ["The DFT code calculated the crystal as relaxed in r²SCAN, with no atom moved and in its magnetic order, in CAM-B3LYP, which has 19% exact exchange at short range and 65% at long range, with parameters fitted to molecules."], "structure": {"cell": {"a": 5.924, "c": 10.952}, "sites": [["Ag", "4a", 0, 0, 0], ["Fe", "4b", 0, 0, 0.5], ["Se", "8d", 0.2891, 0.25, 0.125]], "relaxed_in": "r²SCAN", "starting_structure": "a calculated one from the Alexandria database"}, "values": {"band_gap_by_CAM-B3LYP_in_eV": 4.3}, "notes_on_the_results": {"notes": ["Band gap (CAM-B3LYP): 4.30 eV, indirect, from the zone-boundary point k = (0.5, 0.5, 0) to the zone-boundary point k = (0.5, 0, 0.5). The least direct gap is 4.40 eV, at the zone-boundary point k = (0.5, 0.5, 0). r²SCAN's own gap is 0.68 eV, from the zone-boundary point k = (0.5, 0.5, 0) to the zone-boundary point k = (0, 0, 1), and its least direct gap is 0.96 eV. Here k is in the reciprocal axes of the conventional cell.", "Moments in CAM-B3LYP: Fe 3.72 (3.45 before) μB, with a net moment of 0.00 μB per formula unit."]}, "run_times": {"this_calculation": ["CAM-B3LYP single point (8 atoms, 32 k-points, spin-polarised): 2.0 min on 16 vCPUs (AMD EPYC).", "The DFT code, double-range-separated hybrid single point with band energies (8 atoms, 32 k-points, bands at 5 k-points, spin-polarised): 3.4 min on 16 vCPUs (Intel Xeon).", "Together these used 85 vCPU-minutes."]}}